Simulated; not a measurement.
{"series": "Loss of NH2 from Sn(NH2)ₙ(NMe2)₄₋ₙ as a radical, in the gas", "what_changes": "the number of NH2 ligands, n", "about": "These values are gathered from the members' own records, and the series may have further members that aren't given here. A pair of members is compared in the methods that have both. The methods disagree on it if two put it in opposite orders, each by more than any stated margin, and it's otherwise too close to tell if one is within that margin. Signs are counted likewise. A percentage is null where the mean size is within the margin. Agreement between methods doesn't show that they're right.", "quantities": [{"quantity": "the reaction's enthalpy at 298 K, in kJ/mol", "methods_and_checks": ["Single points, in Gaussian bases, on PBE0-D3(BJ) structures, with shared vibrational and spin–orbit terms. CCSD(T) is in a triple-zeta basis, with MP2's correction to quadruple zeta. A member may never have been made. The check that follows covers only the members that are marked as within it. On 36 measured main-group bond enthalpies (nearly all to H, halogens or alkyls, and none of them to Ga or In), ωB97M-V is off by a mean of 10 kJ/mol (3.1%), and passes the marks that were set beforehand."], "members": [{"member": "Sn(NH2)(NMe2)3", "ωB97M-V": 297.1, "PBE0-D3(BJ)": 272.4, "r²SCAN-D4": 245.0, "ωB97M(2)": 299.8, "CCSD(T)": 294.4}, {"member": "Sn(NH2)2(NMe2)2", "ωB97M-V": 299.9, "PBE0-D3(BJ)": 277.0, "r²SCAN-D4": 252.1, "ωB97M(2)": 304.1, "CCSD(T)": 299.0}, {"member": "Sn(NH2)3(NMe2)", "ωB97M-V": 302.1, "PBE0-D3(BJ)": 281.8, "r²SCAN-D4": 260.5, "ωB97M(2)": 308.0, "CCSD(T)": 303.4}, {"member": "Sn(NH2)4", "ωB97M-V": 307.3, "PBE0-D3(BJ)": 290.6, "r²SCAN-D4": 273.3, "ωB97M(2)": 314.6, "CCSD(T)": 310.2}], "agreement": {"margin": 4.0, "all methods": {"on_each_member's_sign": {"agree": 4, "disagree": 0}, "on_each_pair's_order": {"agree": 4, "disagree": 0, "too_close_to_tell": 2}}, "PBE0-D3(BJ) against ωB97M-V": {"on_each_member's_sign": {"agree": 4, "disagree": 0}, "on_each_pair's_order": {"agree": 4, "disagree": 0, "too_close_to_tell": 2}, "mean_difference": -21.2, "mean_absolute_difference_as_percent_of_the_mean_size": 7.0, "mean_absolute_difference_in_changes_between_members_as_percent_of_their_mean_size": 81.1}, "r²SCAN-D4 against ωB97M-V": {"on_each_member's_sign": {"agree": 4, "disagree": 0}, "on_each_pair's_order": {"agree": 4, "disagree": 0, "too_close_to_tell": 2}, "mean_difference": -43.9, "mean_absolute_difference_as_percent_of_the_mean_size": 14.5, "mean_absolute_difference_in_changes_between_members_as_percent_of_their_mean_size": 184.5}, "ωB97M(2) against ωB97M-V": {"on_each_member's_sign": {"agree": 4, "disagree": 0}, "on_each_pair's_order": {"agree": 4, "disagree": 0, "too_close_to_tell": 2}, "mean_difference": 5.03, "mean_absolute_difference_as_percent_of_the_mean_size": 1.7, "mean_absolute_difference_in_changes_between_members_as_percent_of_their_mean_size": 47.3}, "CCSD(T) against ωB97M-V": {"on_each_member's_sign": {"agree": 4, "disagree": 0}, "on_each_pair's_order": {"agree": 4, "disagree": 0, "too_close_to_tell": 2}, "mean_difference": 0.15, "mean_absolute_difference_as_percent_of_the_mean_size": 0.6, "mean_absolute_difference_in_changes_between_members_as_percent_of_their_mean_size": 57.9}}}, {"quantity": "the length of the bond that breaks, in Å", "methods_and_checks": ["Relaxed in PBE0-D3(BJ), in the DFT code. On 33 measured gas-phase bond lengths, PBE0-D3(BJ) is off by a mean of 0.009 Å (0.5%), and passes the marks that were set beforehand."], "members": [{"member": "Sn(NH2)(NMe2)3", "PBE0-D3(BJ)": 2.03}, {"member": "Sn(NH2)2(NMe2)2", "PBE0-D3(BJ)": 2.028}, {"member": "Sn(NH2)3(NMe2)", "PBE0-D3(BJ)": 2.026}, {"member": "Sn(NH2)4", "PBE0-D3(BJ)": 2.022}]}]}